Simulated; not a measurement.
{"formula": "Mg5Zr", "space_group": "P-1", "property": "electric field gradients and quadrupole couplings", "method": {"name": "r²SCAN", "program": "dft", "known_error": "In our tests on 74 crystals, 83 quadrupole couplings of various elements lay typically 10% from the measured ones, and within 25% four times in five, though small ones can be far off."}, "notes": ["The gradients are for atoms at rest. Vzz is the tensor's principal value of largest size. A coupling is the size of eQVzz/h, for the isotope's tabulated quadrupole moment Q (Stone, IAEA, INDC(NDS)-0833, 2021). A site's number counts its element's sites in the structure's order."], "caution": "Some of these results are doubtful; see the notes after them.", "values": {"sites": {"Mg1": {"Vzz_1e21_V_per_m2": -1.69, "asymmetry": 0.09, "Vzz_axis": "along b", "isotope": "25Mg", "quadrupole_coupling_size_MHz": 8.11, "highest_NQR_line_MHz": 2.43}, "Mg2": {"Vzz_1e21_V_per_m2": -0.96, "asymmetry": 0.38, "Vzz_axis": "at 86° to its shortest bond (to Mg)", "isotope": "25Mg", "quadrupole_coupling_size_MHz": 4.6, "highest_NQR_line_MHz": 1.34}, "Mg3": {"Vzz_1e21_V_per_m2": 0.88, "asymmetry": 0.73, "Vzz_axis": "at 90° to its shortest bond (to Mg)", "isotope": "25Mg", "quadrupole_coupling_size_MHz": 4.24, "highest_NQR_line_MHz": 1.17}, "Zr": {"Vzz_1e21_V_per_m2": 4.62, "asymmetry": 0.26, "isotope": "91Zr", "quadrupole_coupling_size_MHz": 19.7, "highest_NQR_line_MHz": 5.82}}}, "structure": {"cell": {"a": 2.988, "b": 6.13, "c": 7.698, "alpha": 77.6, "beta": 81.03, "gamma": 78.03}, "sites": [["Mg", "1a", 0, 0, 0], ["Mg", "2i", 0.0947, 0.1711, 0.3298], ["Mg", "2i", 0.2982, 0.3255, 0.6681], ["Zr", "1e", 0.5, 0.5, 0]], "relaxed_in": "r²SCAN", "starting_structure": "a calculated one from the Alexandria database"}, "ground_state": {"method": "r²SCAN", "program": "dft", "energy_above_hull_meV_per_atom": 43, "magnetic_order": "none"}, "notes_on_the_results": {"notes": ["At Zr, a coarser mesh of k-points may change the gradient by up to a quarter, or by 0.04 × 10²¹ V/m² where it is small.", "The remaining notes are on the crystal's structure and ground state.", "Another structure of this formula, one from Alexandria in space group P4/mmm, lies 25 meV per atom below the crystal."]}, "run_times": {"this_property": ["r²SCAN single point with electric field gradients, 2 runs (6 atoms): 21 s (1,440 k-points) and 36 s (2,970 k-points) on 16 vCPUs (Intel Xeon)."]}}